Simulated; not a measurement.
{"formula": "CaMgSi", "space_group": "Pnma", "property": "relaxed structure and ground state", "method": {"name": "PBE0", "program": "dft", "in_general": "The crystal is relaxed with density functional theory in a plane-wave PAW code, using PBE0, a hybrid functional with a quarter of exact exchange, with spin. DFT starts from a learned potential's guess (PET-MAD or PET-OMat) where that lies near the starting structure, and from the starting structure too where the guess goes far. A few collinear magnetic orders are tried wherever a moment survives, and the relaxation keeps the starting symmetry unless such an order lowers it. All this is at 0 K, for perfectly ordered crystals, without zero-point energy, spin–orbit coupling, a Hubbard U or long-range dispersion forces. Here r²SCAN relaxes each crystal first and searches its magnetic orders. PBE0 then relaxes it again on a coarser k-mesh, and its energy is corrected to the usual mesh by the change that r²SCAN shows between the two. In HSE06, where we tested it, that leaves an error of about 2 meV per atom in an insulator, and up to 20 in a metal. Where both functionals give a crystal no moments and a gap of over 0.15 eV, and r²SCAN shows that the coarser mesh displaces its structure, that is corrected in the same way.", "caveats": ["Here k is in the reciprocal axes of the conventional cell. PBE0 is meant for wide gaps. In our tests, those that it put under 5 eV were 0.5 eV too wide on average, though ZnO's and AgCl's were a little too narrow."]}, "structure": {"cell": {"a": 7.463, "b": 4.426, "c": 8.274}, "sites": [["Ca", "4c", 0.0193, 0.25, 0.1812], ["Mg", "4c", 0.1439, 0.25, 0.5639], ["Si", "4c", 0.2709, 0.25, 0.8854]], "relaxed_in": "PBE0", "starting_structure": "a measured one from the Crystallography Open Database", "before_relaxation": {"space_group": "Pnma", "cell": {"a": 7.475, "b": 4.427, "c": 8.315}, "sites": [["Ca", "4c", 0.0194, 0.25, 0.1808], ["Mg", "4c", 0.1442, 0.25, 0.5638], ["Si", "4c", 0.2707, 0.25, 0.8856]]}}, "values": {"volume_Å3_per_atom": 22.78, "density_g_per_cm3": 2.25, "formation_energy_eV_per_atom": -0.482, "band_gap_eV": 0.87, "least_direct_gap_eV": 0.9, "magnetic_order": "none"}, "measured": ["Measured at an unlisted temperature: a = 7.475 Å, b = 4.427 Å and c = 8.315 Å (Whalen et al., Chemistry of Materials, 2010; COD 4000954). The relaxed volume is 0.7% smaller. In the measured cell, the relaxed fractional coordinates put every atom within 0.01 Å of its measured place."], "notes_on_the_results": {"notes": ["Relaxed CaMgSi: space group Pnma, 12 atoms in the primitive cell, 22.78 Å³ per atom, 2.25 g/cm³", "Neighbours: Ca has 5 Si (1 at 3.09, 2 at 3.15 and 2 at 3.19 Å), 6 Mg at 3.29 to 3.49 Å and 2 Ca at 3.74 Å. Mg has 4 Si (2 at 2.74 and 2 at 2.82 Å), 2 Mg at 3.26 Å and 6 Ca at 3.29 to 3.49 Å. Si has 4 Mg (2 at 2.74 and 2 at 2.82 Å) and 5 Ca (1 at 3.09, 2 at 3.15 and 2 at 3.19 Å).", "Formation energy: −0.482 eV per atom, from fcc Ca (space group Fm-3m), hcp Mg (space group P6_3/mmc) and Si (space group Fd-3m).", "Magnetism: no moments.", "r²SCAN had relaxed the crystal to 22.80 Å³ per atom.", "Band gap (PBE0): 0.87 eV, indirect, from Γ to the zone-boundary point k = (0, 0.5, 0.5). The least direct gap is 0.90 eV, at Γ. On this structure r²SCAN's gap is 0.14 eV, and its least direct gap is 0.17 eV. Here k is in the reciprocal axes of the conventional cell. PBE0 is meant for wide gaps. In our tests, those that it put under 5 eV were 0.5 eV too wide on average, though ZnO's and AgCl's were a little too narrow."]}, "run_times": {"this_calculation": ["r²SCAN single point, 6 runs (12 atoms): from 6 s (54 k-points, light settings) to 20 s (192 k-points) on 4 vCPUs, summing to 64 s.", "r²SCAN relaxation (12 atoms, 72 k-points, 5 steps): 7 s on 16 vCPUs (AMD EPYC).", "PBE0 relaxation (12 atoms, 45 k-points, 4 steps): 64 s on 16 vCPUs (Intel Xeon).", "r²SCAN single point with band energies (12 atoms, 90 k-points, bands at 120 k-points): 8 s on 16 vCPUs (AMD EPYC).", "r²SCAN single point with band energies (12 atoms, 90 k-points, bands at 32 k-points): 25 s on 4 vCPUs (Intel Xeon).", "PBE0 single point (12 atoms, 54 k-points): 59 s on 16 vCPUs (Intel Xeon).", "PBE0 single point with band energies, 3 runs (12 atoms, 54 k-points): from 22 s (bands at 1 k-point) to 46 s (bands at 4 k-points) on 16 vCPUs, summing to 1.7 min.", "Together these used 70 vCPU-minutes."]}}